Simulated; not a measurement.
{"formula": "Cd3SiO5", "space_group": "P4/nmm", "property": "point defect", "of": {"defect": "Al on Si's site"}, "method": {"name": "HSE06 supercell at one k-point, with the atoms held where r²SCAN left them after a search in PBEsol, and corrected for its size", "program": "VASP 6.6.1, with our DFT code for the band gap and the permittivities, and pydefect 0.10.1 for the correction"}, "notes": ["Charges from +1 to −1 were calculated, in a supercell of 72 atoms whose images lie 10.0 Å apart. There, at one mean-value k-point, away from Γ, VASP relaxed nine defect structures with PBEsol, and then, with r²SCAN, the best at each charge that the defect held. A relaxation stops, often at its first step in the second functional, once it is predicted to gain under 4 meV more in the first or 8 meV in the second, and that gain is counted. One that runs out of steps may have up to 50 meV left. The size correction (after Kumagai and Oba) uses a static permittivity of 9.4 to 19.2 by axis.", "This Al has no valence electron left to give once the defect's charge is −1, so at +1 the further holes are on the host's atoms. Only the nearest neighbours are listed, so longer bonds may be left out.", "The remaining notes are on the crystal's structure and ground state.", "The gap of an oxide of Zn, Cd, In or tetravalent Sn in r²SCAN is often half the real one."], "caution": "Some of these results are doubtful; see the notes after them.", "structure": {"origin_choice": 2, "cell": {"a": 6.827, "c": 4.997}, "sites": [["Cd", "2c", 0.25, 0.25, 0.4647], ["Cd", "4d", 0, 0, 0], ["Si", "2b", 0.75, 0.25, 0.5], ["O", "2c", 0.25, 0.25, 0.8938], ["O", "8i", 0.25, 0.5607, 0.3008]], "relaxed_in": "r²SCAN", "starting_structure": "a calculated one from the Materials Project"}, "values": {"host_band_gap_eV": 2.52, "stable_charges": null, "transition_levels": [{"charges": "+1/-1", "above_valence_band_eV": null, "below_conduction_band_eV": null}]}, "ground_state": {"method": "r²SCAN", "program": "our DFT code", "energy_above_hull_meV_per_atom": 1, "magnetic_order": "none"}, "notes_on_the_results": {"notes": ["VASP then ran HSE06 on three of the defect's structures and on the perfect cell, with the atoms held. Those are the states that were stable in r²SCAN or might become so, and the hybrid hasn't tested any other charge. The valence-band top is the perfect cell's highest level, moved by r²SCAN's step from its k-point to the true top, and the gap of 2.5 eV is HSE06's by our DFT code.", "The study in r²SCAN has these doubts. A hole traps itself beside it by 0.55 eV, and in the perfect crystal by 0.40 eV, so the defect hardly binds it, and the energy and levels at a charge of 0 aren't counted. The hybrid ran only on its structures, so a level beside a charge of 0 isn't settled here either.", "As the Fermi level rises through the gap, the defect's charge seems to go from +1 to −1. (+1/−1) isn't settled: at a charge of 0, the study in r²SCAN, with self-interaction taken out, traps its hole, and the hybrid binds it less than that study does, and by under 0.6 eV if at all, on a structure from that study. Whatever that state's energy, the charges +1 and −1 cross 0.32 eV above the valence-band top and 2.20 eV below the conduction-band bottom, so the acceptor level is at least that deep. The charge of +1 may not be stable at all, since the state at a charge of 0 may lie lower.", "Counting from the valence-band top, the study from r²SCAN's energies, in the same gap, has (0/−1) at 0.55 eV. That study's energy at a charge of 0 isn't plain r²SCAN's, whose self-interaction tends to spread a carrier. The trapped hole's energy is taken from its orbital, as calculated in the same structure without that carrier. Not all of that study's levels are settled.", "At a charge of −1, it has 4 O at 1.74 Å, where Si had 4 O at 1.63 Å. At a charge of +1, it has 4 O at 1.68 to 1.81 Å, where Si had 4 O at 1.63 Å, and lies 0.3 Å off the site, and two O have formed a bond of 1.55 Å.", "At a charge of +1, HSE06 leaves a force of 0.8 eV/Å, net of any in the perfect cell, on an atom, so that state might gain up to some tenths of an eV by relaxing. With self-interaction taken out, the study in r²SCAN traps a hole 0.55 eV from the valence-band top, at a charge of 0. Methods can differ by half an eV or more on such a carrier, even on one structure.", "These further numbers aren't settled. A state at a charge of 0 isn't counted, since a carrier is bound less than in r²SCAN with its self-interaction taken out. If it is counted, then by HSE06's own states, at +1, 0 and −1, the metastable (0/−1) lies 0.25 eV above the valence-band top.", "No starting structure put a second hole into the first one's distortion, so a state with two may lie lower than any here, which would deepen its level or add one.", "HSE06 often makes so wide a gap too narrow, by a few tenths of an eV or, in the widest, by over 2 eV, so levels may lie further from one edge or both than is given, and one just inside the true gap may be missed."], "on_the_method": {"known_error": "Only two deep acceptors' levels were checked, which were 0.06 and 0.13 eV deeper than measured."}}, "run_times": {"this_property": ["Our DFT code, r²SCAN single point (18 atoms, 48 k-points): 8 s on 4 vCPUs (Intel Xeon 6975P-C).", "Our DFT code, HSE06 single point with band energies (18 atoms, 54 k-points, bands at 1 k-point): 34 s on 16 vCPUs (AMD EPYC).", "Our DFT code, r²SCAN single point with band energies (18 atoms, 108 k-points, bands at 4 k-points): 18 s on 4 vCPUs (AMD EPYC).", "Our DFT code, r²SCAN DFPT Γ-point phonons, permittivity and Born charges with their ground state (18 atoms, 72 k-points, further k-points of its own for the field's response): 83 s on 16 vCPUs (AMD EPYC).", "pydefect, finite-size charge corrections, 14 runs: 2 to 3 s each on 4 vCPUs, summing to 36 s.", "Its runs, timed or not, include those on the perfect crystal, and the semilocal search for the defect's structures."]}}